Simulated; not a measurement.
{"formula": "Ni2Pt2SnSi", "space_group": "P4mm", "property": "optical response and colour of a metal", "method": {"name": "r²SCAN", "program": "dft", "known_error": "In our tests on 21 metals, its reflectance near 633 nm missed the measured one by 4 percentage points in the median, but by 19 to 28 in copper, TiN and AuAl₂, and in an earlier test by 38 in VN."}, "notes": ["The spectrum is that of independent particles, without local fields or spin–orbit coupling. The free electrons' damping isn't calculated, but taken as 0.1 eV. The transitions between bands are smeared by 0.1 eV, and their lifetimes, which would smooth peaks and dips, are left out.", "A reflectance is a flat surface's at normal incidence, and the colour is that of its mirror reflection in daylight. They and ε are means over polarisations. The film is free-standing and has that mean ε, and the sunlight is AM1.5G. The sphere is far smaller than the wavelength, and a value for a range is a mean over photon energy. The dip is the lowest clear local minimum from 390 to 750 nm, and its place is only rough.", "The lowest plasmon is taken as the first energy at which ε₁ rises through zero with an ε₂ under 2, or under 5 if that zero is sharp. The strongest peak of energy loss can lie far higher. Over 8 eV ε₁ often grazes zero, so the plasmon can be many eV wide, and another zero could have counted. Its energy hasn't been tested against measurement."], "structure": {"cell": {"a": 3.647, "c": 6.473}, "sites": [["Ni", "2c", 0.5, 0, 0], ["Pt", "1a", 0, 0, 0.3092], ["Pt", "1b", 0.5, 0.5, 0.5718], ["Sn", "1a", 0, 0, 0.7212], ["Si", "1b", 0.5, 0.5, 0.2134]], "relaxed_in": "r²SCAN", "starting_structure": "a calculated one from the Open Quantum Materials Database"}, "values": {"unscreened_plasma_energy_of_free_electrons_eV": 3.53, "least_unscreened_plasma_energy_over_polarisations_eV": 3.14, "polarisation_of_plasmon_and_onset": "across c", "lowest_plasmon_eV": 16.95, "interband_onset_eV": null, "reflectance_percent": {"450 nm": 45, "550 nm": 51, "633 nm": 55, "650 nm": 56}, "permittivity_at_633_nm": {"ε1": -1.7, "ε2": 20}, "dip_in_reflectance": {"wavelength_nm": 460, "reflectance_percent": 45}, "interband_ε2": {"0.5 eV": 45, "0.75 eV": 37, "1 eV": 37, "1.25 eV": 33, "1.5 eV": 32, "2 eV": 20, "3 eV": 16, "5 eV": 9.3}, "plasmonic_quality_−ε1/ε2_at_633_nm": 0.08, "colour_CIELAB": {"L*": 77, "a*": 2, "b*": 6, "C*": 6}, "sunlight_absorbed_by_an_opaque_piece_percent": 44, "daylight_through_a_10_nm_film_percent": 26, "width_of_hyperbolic_range_eV": 0.0, "absorption_of_a_small_sphere_in_water_um2_per_um3": {"400 to 700 nm": 14, "700 to 1350 nm": 4.5}, "mean_interband_ε2_from_800_to_2500_nm": 36}, "ground_state": {"method": "r²SCAN", "program": "dft", "energy_above_hull_meV_per_atom": 118, "magnetic_order": "none"}, "notes_on_the_results": {"notes": ["The free electrons' plasma energy is 3.53 eV (3.7 across c and 3.1 along c). The plasmon is given for light polarised across c, where the crystal conducts best. That polarisation's ε₁ first rises through zero at 0.84 eV, but with an ε₂ of 36 that is too damped to count as a plasmon. The lowest zero that is sharp, or has little loss, is the plasmon at 16.95 eV.", "Up to 8 eV, the mean ε₂ of the transitions between bands has a local peak of 49 at 0.4 eV. For light polarised across c, the ε₂ of the transitions between bands is already over 1 at 0.3 eV, the lowest energy that is looked at, so no onset is given. A clear window, in which it stays under 1 just above the plasmon, is looked for only where the plasmon lies under 5 eV.", "At 633 nm, by axis, ε is 1.6 + 19i across c and −8.5 + 24i along c. Depending on the polarisation, it reflects 51% across c and 64% along c, a contrast of 13 points.", "The absorption of a small sphere of it in water has no strong, clear peak between 0.5 and 5 eV, but rises to 54 μm² per μm³ by 5 eV. The sphere's plasmon needs ε₁ near −3.5 and a small ε₂.", "From 1.50 eV to 2.57 eV, ε₁ is negative for one polarisation and positive for another, and that is the widest of several such stretches. But to count as hyperbolic it has to be larger in size than ε₂ in both, and no such range is 0.05 eV wide. Within that stretch it comes nearest at 2.36 eV, where ε is 3.9 + 16i across c and −3.3 + 14i along c."]}, "run_times": {"this_property": ["r²SCAN single point with independent-particle optics (6 atoms, 720 k-points, 180-point k-mesh for the optics, 94 bands, k·p interpolation between the k-points): 1.8 min on 4 vCPUs (Intel Xeon)."]}}